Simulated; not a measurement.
{"formula": "TlInHfF6", "space_group": "P4_2nm", "property": "orbital make-up of the electronic states", "method": {"name": "r²SCAN, with Löwdin's projections of the states", "program": "our DFT code", "known_error": "In our tests on 61 crystals, our DFT code and VASP agreed within 0.05 eV on a centre and 1 point on a share nine times in ten, but another choice of orbitals often changes a share by 10 to 60% of itself, and typically moves a centre by 0.1 eV, or by 0.3 for an early metal's d and 0.7 for a metal's p."}, "notes": ["Our DFT code projects the states on free atoms' orbitals, made orthogonal by Löwdin's method, and our own script averages over energy, so counts and shares are approximate.", "A shell's centre is the mean energy of the middle 80% of its filled states, over all its element's atoms, and its marks are the means around their 10% and 90% points. Its count includes its share of the bonds, so a formally empty shell has one too.", "What a shell has below the lowest energy that is counted, as in the 2s bands of N, O and F, is left out, so its count can be short.", "Energies are from the valence-band top, and states are counted down to −12 eV, or −17 for Tl 6s and In 5s. A shell may have gaps between its marks, so its centre is a mean and needn't be a level. Weight in a distant band can pull a mark far out, and the centre too.", "The shares of the highest filled and the lowest empty state are means over any states that are degenerate with them. Those within 0.3 eV can differ, since a flatter band nearby can outweigh that state.", "The rest of the states lies in shells that aren't named, such as most elements' outer s, or in no orbital, as between the atoms. Most metals' empty p shells aren't projected on, so their neighbours' counts and shares take in part of that weight.", "These states are calculated without spin–orbit coupling, which would split Hf 5d, In 5p and Tl 6p.", "The remaining notes are on the crystal's structure and ground state.", "The gap of a halide in r²SCAN is typically 25 to 35% too narrow, by our tests.", "With spin–orbit coupling a gap in r²SCAN is usually too narrow, so it needn't be nearer the real one than the gap without."], "structure": {"cell": {"a": 5.367, "c": 13.016}, "sites": [["Tl", "2a", 0, 0, 0], ["In", "2a", 0, 0, 0.3248], ["Hf", "2a", 0, 0, 0.6795], ["F", "4c", 0.1848, 0.1848, 0.5725], ["F", "4c", 0.1791, 0.1791, 0.7935], ["F", "4c", 0.2325, 0.2325, 0.1835]], "relaxed_in": "r²SCAN", "starting_structure": "a calculated one from the Alexandria database"}, "values": {"filled_shells": {"Tl 6s": {"electrons_per_atom": 1.9, "centre_eV": -2.91, "lower_mark_eV": -5.8, "upper_mark_eV": -1.8}, "Tl 6p": {"electrons_per_atom": 0.4, "centre_eV": -3.69, "lower_mark_eV": -5.6, "upper_mark_eV": -0.1}, "In 5s": {"electrons_per_atom": 1.8, "centre_eV": -0.83, "lower_mark_eV": -5.4, "upper_mark_eV": 0.0}, "In 5p": {"electrons_per_atom": 0.4, "centre_eV": -3.71, "lower_mark_eV": -5.7, "upper_mark_eV": -0.1}, "Hf 5d": {"electrons_per_atom": 1.5, "centre_eV": -4.99, "lower_mark_eV": -5.8, "upper_mark_eV": -4.0}, "F 2p": {"electrons_per_atom": 5.6, "centre_eV": -4.05, "lower_mark_eV": -5.5, "upper_mark_eV": -3.1}}, "shares_within_0.3_eV_of_the_valence_band_top_percent": {"In 5s": 69, "F 2p": 17, "In 5p": 4, "Tl 6p": 3, "Tl 6s": 2, "Hf 5d": 2, "the rest": 3}, "shares_within_0.3_eV_of_the_conduction_band_bottom_percent": {"Tl 6p": 53, "In 5p": 32, "F 2p": 4, "Hf 5d": 2, "In 5s": 2, "the rest": 7}, "shares_of_the_highest_filled_state_percent": {"In 5s": 63, "F 2p": 19, "Tl 6s": 11, "In 5p": 3, "the rest": 4}, "shares_of_the_lowest_empty_state_percent": {"Tl 6p": 55, "In 5p": 31, "F 2p": 5, "Hf 5d": 3, "the rest": 7}}, "ground_state": {"method": "r²SCAN", "program": "our DFT code", "energy_above_hull_meV_per_atom": 61, "magnetic_order": "none"}, "run_times": {"this_property": ["Our DFT code, r²SCAN single point with density of states (18 atoms, 75 k-points, 605-point k-mesh for the density of states): 83 s on 16 vCPUs (Intel Xeon)."]}}